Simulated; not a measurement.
{"formula": "YSc2Ir", "space_group": "Pnma", "property": "plasma frequency and Fermi velocity", "method": {"name": "r²SCAN", "program": "The DFT code and BoltzTraP2 26.3.1", "known_error": "In our tests on 28 metals, its plasma frequencies missed the measured ones by 13% in the median and were mostly too high, most of all in the magnets Fe and FeSn, at 1.7 and 2.6 times the measured."}, "notes": ["BoltzTraP2 interpolated the bands from 672 irreducible k-points. The sums over the Fermi surface are at 300 K, without spin–orbit coupling. The plasma frequency is Drude's, unscreened. All electrons are taken to have one mean free path λ, which isn't calculated. Correlations that make electrons heavier are left out.", "These are the figures of the magnetic order that is given, and can change much with that order."], "caution": "The crystal's structure or ground state is in some doubt; see the notes after the results.", "structure": {"cell": {"a": 7.091, "b": 8.65, "c": 6.057}, "sites": [["Y", "4c", 0.0329, 0.25, 0.1189], ["Sc", "8d", 0.1715, 0.0623, 0.6627], ["Ir", "4c", 0.3839, 0.25, 0.9318]], "relaxed_in": "r²SCAN", "starting_structure": "a calculated one from the Alexandria database"}, "values": {"plasma_frequency_eV": 1.76, "rms_fermi_velocity_1e5_m_per_s": 1.79, "resistivity_times_mean_free_path_1e-16_ohm_m2": 32.1, "lowest_plasma_frequency_eV": 1.71, "highest_plasma_frequency_eV": 1.79, "resistivity_times_mean_free_path_along_best_axis_1e-16_ohm_m2": 31.7, "resistivity_times_mean_free_path_along_worst_axis_1e-16_ohm_m2": 32.3, "spin_polarisation_of_current_percent": -18}, "ground_state": {"method": "r²SCAN", "program": "dft", "energy_above_hull_meV_per_atom": 48, "magnetic_order": "ferromagnetic", "kind_of_order_is_decided_in_this_method": false}, "notes_on_the_results": {"notes": ["The plasma frequency is 1.79 eV along c, 1.77 along a and 1.71 along b, with a root mean square of 1.76.", "The resistivity times λ is 31.7 × 10⁻¹⁶ Ω m² along c, 32.2 along b and 32.3 along a, with a harmonic mean of 32.1.", "The mean plasma frequency is 1.13 eV for the majority spin and 1.35 eV for the minority spin, which add in squares. In these sums the two spins have 0.34 and 0.51 states per eV and atom, with root-mean-square velocities of 1.82 and 1.78 × 10⁵ m/s. With one relaxation time, the current's spin polarisation is 18%, in favour of the minority spin.", "The remaining notes are on the crystal's structure and ground state.", "DFT often gives a metal weak moments that the real one lacks, so this one's may not be real."]}, "run_times": {"this_property": ["r²SCAN single point with band energies, 8 runs (16 atoms, 240 k-points, spin-polarised): from 30 s (bands at 45 k-points) to 2.2 min (bands at 320 k-points) on 16 vCPUs, summing to 12 min.", "BoltzTraP2, band interpolation and Boltzmann transport, 4 runs (16 atoms, 24 bands): from 5 s (45 irreducible k-points) to 8 s (672 irreducible k-points) on 4 vCPUs (AMD EPYC), summing to 23 s.", "Together these used 3.3 vCPU-hours."]}}